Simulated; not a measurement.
{"formula": "Ti2TaIr", "space_group": "Ama2", "property": "magnetic ground state among collinear orders", "method": {"name": "r²SCAN", "program": "dft", "known_error": "On metals with no moment on V to Ni or in an f shell in our tests, it told rightly whether a magnet has a net moment or is an antiferromagnet in 4 of 7, gave moments to 7 of 18 that have no magnetic order, and made weak magnets' moments several times too large. Its competing phases and elements may have used any of our builds. Put on one zero, their energies agreed within 0.13 meV per atom in nine of ten, but about one magnetic run in fifty ended in another state."}, "notes": ["The moments are spins alone, and a site's is that within a sphere whose radius is about 0.4 of its atom's shortest bond.", "A label such as Ti1 counts that element's sites, in the structure's order.", "The values with spin–orbit coupling rest on a further run, with no atom moved and the spins started along c. All the others leave it out."], "caution": "Some of these results are doubtful; see the notes after them.", "structure": {"cell": {"a": 5.055, "b": 7.131, "c": 7.111}, "sites": [["Ti", "4a", 0, 0, 0], ["Ti", "4b", 0.25, 0.1235, 0.371], ["Ta", "4b", 0.25, 0.3732, 0.1204], ["Ir", "4b", 0.25, 0.2467, 0.7474]], "relaxed_in": "r²SCAN", "starting_structure": "a calculated one from the Open Quantum Materials Database"}, "values": {"magnetic_order": "antiferromagnetic", "kind_of_order_is_decided_in_this_method": false, "net_moment_μB_per_formula_unit": 0.0, "site_moments_μB": {"Ti1": [0.32, -0.32]}, "with_spin_orbit": {"sizes_of_spin_moments_μB": {"Ti": {"from": 0.01, "to": 0.31}}}, "without_it_on_the_same_k_points": {"sizes_of_spin_moments_μB": {"Ti": {"from": 0.01, "to": 0.31}}}, "list_of_orders": [{"order": "the ground state's order (spins opposed in none of the Ti1–Ti1 pairs at 2.53 Å, half at 5.04 Å, none at 5.05 Å, none at 7.11 Å and 3/5 at 7.13 Å)", "energy_meV_per_magnetic_atom": -1.1}, {"order": "spins opposed in none of the Ti1–Ti1 pairs at 2.53 Å, all at 5.04 Å, none at 5.05 Å, none at 7.11 Å and 4/5 at 7.13 Å", "energy_meV_per_magnetic_atom": -0.5}, {"order": "parallel spins", "energy_meV_per_magnetic_atom": 0}, {"order": "spins opposed in none of the Ti1–Ti1 pairs at 2.53 Å, half at 5.04 Å, none at 5.05 Å, all at 7.11 Å and 3/5 at 7.13 Å", "energy_meV_per_magnetic_atom": 0.1}]}, "ground_state": {"method": "r²SCAN", "program": "dft", "energy_above_hull_meV_per_atom": 0}, "notes_on_the_results": {"notes": ["By their coarse meshes of k-points, the list's energies can be several meV off.", "The magnetic order is undecided, since the lowest states are too close to rank with confidence. One of them has a net moment of 0.4 μB per formula unit, and the values are for another. Spins are parallel out to 2.53 Å, and opposed in half of the Ti1–Ti1 pairs at 5.04 Å and in none at 5.05 Å. The spins form (010) layers 3.6 Å apart, two up and two down. DFT often gives a metal weak moments that the real one lacks, so this one's may not be real.", "This is the lowest state found from 12 collinear starts. The list's distances and energies, per magnetic atom, are from rougher runs with fewer k-points, on the structure relaxed from parallel spins. With the full k-points, and relaxed only where that promised a gain, this state lies 1.2 meV per magnetic atom below parallel spins. Relaxing this order promised next to no gain, so its structure is the one to which the parallel start relaxed. The list leaves out further states, from +11.9 up. The atoms that count as magnetic here are half of the Ti."]}}